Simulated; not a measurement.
{"title": "PF₃ breaking its P–F bond, on bare α-Al₂O₃(0001)", "sort": "an etchant's dissociation", "process": "chemical etching, by neutral molecules or atoms in a vacuum, with no ions, light or solvent", "equation": "the surface + PF₃(g) → F (on 1 Al) + PF₂ (on 1 Al and 1 O), with the surface's Al99–O113 parted, where P141–F144 is stretched by over a fifth", "notation": "A star marks an atom that is bound to the rest of the solid, a dot a dangling bond, and (g) one molecule or atom in the gas.", "surface": "bare α-Al₂O₃(0001).", "molecules": ["PF₃, phosphorus trifluoride"], "series": [{"series": "A molecule breaks one of its bonds on a bare surface (the surface: bare α-Al₂O₃(0001))", "what_changes": "the etchant", "here": "PF₃"}, {"series": "A molecule breaks one of its bonds on a bare surface (the etchant: PF₃)", "what_changes": "the surface and its site", "here": "bare α-Al₂O₃(0001)"}], "method": {"slab": "The slab was cut from the bulk crystal, with 4 Al–O₃–Al layers, of which the lowest is held. Its back is bare and relaxed. For this record DFT relaxed all but the 35 held atoms of the slab's 140 (Al₅₆O₈₄), in a periodic cell of 12.58 by 12.58 Å at 120° (1.37 nm²) that is 22.5 Å high. The cell's sides and the held atoms' places were set beforehand, with our DFT code, another plane-wave PAW code.", "dft": "Plane-wave PAW DFT in VASP 6.6.1, with a cutoff of 500 eV, the Γ point alone, Gaussian smearing of 0.01 eV and a dipole correction. Each gas is one molecule in a box, at the same cutoff. The PAW datasets are VASP's Al, F_GW_new, O_GW_new and P_h, whose projectors are applied in real space on slabs. Structures were converged on r²SCAN+rVV10's own forces, to 0.03 eV/Å unless a doubt says otherwise, by our optimiser, in which a learned potential only chooses the next point. Each energy is then a single point from a fresh start, with its total moment held at a whole number. Where a closed shell on a slab had orbitals that polarise easily, or a narrow gap, a start with opposed moments was tried too, and a triplet if that won, if the gap was narrow or, in r²SCAN+rVV10, if one atom had filled and empty levels close together. A molecule with a small gap was tried at other total moments. Other methods began from r²SCAN+rVV10's moments, and on a slab kept an open shell's total. The lowest state is given, and that search can miss a lower one. The values in HSE06-D3(BJ), rev-vdW-DF2 and RPBE are such single points on r²SCAN+rVV10's structures, and not those methods' own minima or saddles. RPBE has no dispersion term, so can put a state that dispersion binds, as it does a large adsorbed molecule, far too high. Short launches in RPBE start each run, seed its spins, and print the charges of r²SCAN+rVV10's orbitals, which they then hold still. Their energies and forces, of which VASP can warn, aren't used. HSE06's exact exchange is on VASP's coarser grid (PRECFOCK = Fast), which by an estimate puts about 1% of such cases off by 0.02 to 0.05 eV, or over 10% of a small value.", "search": "Paths were searched with the potential PET-MAD (PET-MAD-S 1.6, learned from r²SCAN without spin), with D3(BJ) added. From 2 choices of reacting atoms it relaxed 112 poses with the bonds half made, tried to climb from 21 of them to saddles, and drove the bonds from 10 other starts, and found 10 paths, repeats included. 5 of the lowest paths were then tried in DFT. The record gives one that runs downhill from the gas if there is one, and otherwise the lowest, preferring those without side reactions. Each saddle has a negative curvature in DFT, and was followed down on both sides. A lower path, or another reaction altogether, may exist. Any barrier between the gas and the path's start wasn't searched for in DFT. Beside those counts, a second search from 35 new starts, with another learned potential, offered DFT two further paths. The path that is given came from it. The lowest product was sought from poses of the whole gas, and then by 201 relaxations in another learned potential, with the fragments set down at random sites or as in like cases' products. DFT relaxed 5 of the forms that those searches gave. The times that are listed leave out those searches' runs on the potentials.", "zero_point_terms": "They are harmonic, from the vibrations of 10 atoms at and around the reacting bonds, with all the others held. DFT's are from central differences of 0.03 Å, which soften the turning of an X–H, so that a free H₂'s or HF's reads up to about 200i cm⁻¹. "}, "known_errors": ["This sort of step hasn't been checked against measurements. Where 17 saddles from the same search were set against experiments, mostly for small molecules on silicon and metals, r²SCAN+rVV10's energy from the gas was off by 0.38 eV on average (70% of their mean size), and too low in 16. These checks, and any counts of repeated searches, are from calculations in our DFT code, another code. The quickest 26 of 28 steps that were searched afresh in both codes had the same sort of outcome, though in one a search found only a part of the path. Their r²SCAN+rVV10 barriers and other energies differed by a mean 0.018 eV (under 2%), and by at most 0.05 eV but for two reaction energies (0.13 and 0.28 eV), whose searches probably found different products. The other 2 weren't compared.", "In a random 44 steps with a whole barrier, a harder search from another seed moved that by a mean 0.04 eV (3%), and lowered no highest saddle by over 0.05 eV, but in two it found only a barrier 0.3 or 0.5 eV (5 or 48%) higher. Of eight with a partial or stray path, it lowered one by 1.05 eV (75% of those barriers' mean). Of 11 with no barrier, it gave a saddle in one. ", "Energies are electronic ones, extrapolated to no smearing, with no zero-point, thermal or entropy terms and no spin–orbit coupling. They hold for this slab and coverage, and the slab's size wasn't varied for this case.", "The usual search tries only some starts, at nearby pairs of sites, so for a dissociation it can miss a much easier route, such as an attack from another side or by a farther atom."], "reacting_bonds": {"mechanism_searched": "One P–F bond parts. The halves were drawn towards open atoms of the surface, but are free to end anywhere, or to part further.", "site_and_mechanism": "with F drawn to Al and P to O", "bonds_to_break": ["F142–P141"], "pairs_that_the_search_drew_together": ["Al134–F142", "O113–P141"]}, "outcome": "One saddle was found on the path. The lowest product found with no other bond of the gas parted is another form of F (on 1 Al) + PF₂ (on 1 Al and 1 O).", "values": [{"quantity": "barrier", "definition": "The energy of the saddle less that of the path's start.", "eV": {"r²SCAN+rVV10": 0.3, "HSE06-D3(BJ)": 0.42, "rev-vdW-DF2": 0.19, "RPBE": 0.42}, "agreement": "The slab's 3 methods with dispersion span 0.23 eV, or 77% of r²SCAN+rVV10's value.", "zero_point_term_to_add_eV": {"r²SCAN+rVV10": -0.02}}, {"quantity": "saddle's energy from the gas", "definition": "The energy of the saddle less that of the reactants apart. It's negative where the saddle lies below the gas's level.", "eV": {"r²SCAN+rVV10": -0.53, "HSE06-D3(BJ)": -0.36, "rev-vdW-DF2": -0.54, "RPBE": 0.34}, "agreement": "The slab's 3 methods with dispersion agree on the sign, and span 0.18 eV, or 34% of r²SCAN+rVV10's value. RPBE, without dispersion, has the opposite sign to r²SCAN+rVV10.", "zero_point_term_to_add_eV": {"r²SCAN+rVV10": 0.0}}, {"quantity": "reverse barrier", "definition": "The energy of the saddle less that of the path's end.", "eV": {"r²SCAN+rVV10": 1.54, "HSE06-D3(BJ)": 1.56, "rev-vdW-DF2": 1.43, "RPBE": 1.59}, "agreement": "The slab's 3 methods with dispersion span 0.13 eV, or 8% of r²SCAN+rVV10's value.", "zero_point_term_to_add_eV": {"r²SCAN+rVV10": -0.01}}, {"quantity": "adsorption energy", "definition": "The energy of the path's start less that of the reactants apart. It's negative where the gas binds, before it reacts. Only places near the reacting sites were searched.", "eV": {"r²SCAN+rVV10": -0.83, "HSE06-D3(BJ)": -0.78, "rev-vdW-DF2": -0.73, "RPBE": -0.09}, "agreement": "The slab's 3 methods with dispersion agree on the sign, and span 0.10 eV, or 12% of r²SCAN+rVV10's value. RPBE, without dispersion, has the same sign as r²SCAN+rVV10.", "zero_point_term_to_add_eV": {"r²SCAN+rVV10": 0.02}}, {"quantity": "reaction energy", "definition": "The energy of the path's end less that of the reactants apart. It's negative where the step releases energy. The product is the minimum in which this path ends, and may not be the lowest.", "eV": {"r²SCAN+rVV10": -2.07, "HSE06-D3(BJ)": -1.91, "rev-vdW-DF2": -1.97, "RPBE": -1.26}, "agreement": "The slab's 3 methods with dispersion agree on the sign, and span 0.16 eV, or 8% of r²SCAN+rVV10's value. RPBE, without dispersion, has the same sign as r²SCAN+rVV10.", "zero_point_term_to_add_eV": {"r²SCAN+rVV10": 0.01}}, {"quantity": "reaction energy to the lowest product found, with no further reaction", "definition": "The energy of the same bond's splitting, to the lowest product of a separate search over sites and conformers, which a learned potential proposed and DFT relaxed. No path to that product was calculated. This case's series take this value. The path's own product is lower, but has reacted further.", "eV": {"r²SCAN+rVV10": -1.9, "HSE06-D3(BJ)": -1.83, "rev-vdW-DF2": -1.71, "RPBE": -1.12}, "agreement": "The slab's 3 methods with dispersion agree on the sign, and span 0.19 eV, or 10% of r²SCAN+rVV10's value. RPBE, without dispersion, has the same sign as r²SCAN+rVV10."}], "rate_constants": {"about": "log₁₀ of rates in s⁻¹ over one saddle at one site, by harmonic transition-state theory. Each takes its method's energies, and r²SCAN+rVV10's quantum vibrations of the atoms that the zero-point terms cover, with those under 50 cm⁻¹ raised to that. The spread is that of the methods with dispersion. It isn't the whole error, since tunnelling, other paths, anharmonic motion and the other atoms' entropy are left out. None is given where a barrier is too low for the theory, or from a molecule that the method binds by under 3kT. They haven't been checked against measurements, and aren't rates of growth or etching.", "tables": [{"of": "From the gas over the saddle. It's for a free site and an ideal gas at 1 Torr, and holds while adsorbed molecules mostly desorb again. None is given where they would mostly fill the site.", "rates": [{"celsius": 250, "log10_per_second": {"r²SCAN+rVV10": null, "HSE06-D3(BJ)": 3.5, "rev-vdW-DF2": null, "RPBE": -3.2}}, {"celsius": 600, "log10_per_second": {"r²SCAN+rVV10": 3.5, "HSE06-D3(BJ)": 2.5, "rev-vdW-DF2": 3.5, "RPBE": -1.5}, "spread_in_decades": 1.0}]}, {"of": "From the path's start over the saddle. The molecule can desorb instead, so this doesn't rank gases by how readily they react.", "rates": [{"celsius": 25, "log10_per_second": {"r²SCAN+rVV10": 7.0, "HSE06-D3(BJ)": 4.8, "rev-vdW-DF2": 8.7, "RPBE": null}, "spread_in_decades": 3.9}, {"celsius": 250, "log10_per_second": {"r²SCAN+rVV10": 9.0, "HSE06-D3(BJ)": 7.8, "rev-vdW-DF2": 10.0, "RPBE": null}, "spread_in_decades": 2.2}, {"celsius": 600, "log10_per_second": {"r²SCAN+rVV10": 10.1, "HSE06-D3(BJ)": 9.4, "rev-vdW-DF2": 10.7, "RPBE": null}, "spread_in_decades": 1.3}]}, {"of": "Backwards from the path's end over the saddle.", "rates": [{"celsius": 25, "log10_per_second": {"r²SCAN+rVV10": -13.6, "HSE06-D3(BJ)": -13.9, "rev-vdW-DF2": -11.7, "RPBE": -14.5}, "spread_in_decades": 2.2}, {"celsius": 250, "log10_per_second": {"r²SCAN+rVV10": -2.4, "HSE06-D3(BJ)": -2.6, "rev-vdW-DF2": -1.3, "RPBE": -2.9}, "spread_in_decades": 1.3}, {"celsius": 600, "log10_per_second": {"r²SCAN+rVV10": 3.5, "HSE06-D3(BJ)": 3.4, "rev-vdW-DF2": 4.2, "RPBE": 3.2}, "spread_in_decades": 0.8}]}]}, "states": {"about": "All of these are r²SCAN+rVV10's, unless a key names another method. An atom's number is its place in the cell, and a bonded neighbour is any atom within about 1.3 times the sum of the covalent radii, which at a saddle can be a mere contact. Energies count from the surface before the step, with any arriving gas far away. An imaginary wavenumber is from DFT's curvature along a direction that the optimiser's model gave, so its size is roughly a lower limit. A slab's gap and edges are those of the whole thin slab at its k-points, surface states and underside included, so they aren't the material's own. Where a molecule has no bound empty level, its LUMO is a state of its box. The dipole is the whole cell's, and is positive where its positive end is on top. Bader's charges are from VASP's smooth valence density, in basins that critic2 found, and in tests lay up to 0.23 e from those of our DFT code (about 6% of Si's, and 10% of H's). ", "in_order": [{"state": "the surface before the step", "is": "a minimum", "bonded_neighbours_Å": {"O113": "Al134 1.69, Al109 1.80, Al99 1.89", "Al134": "O121 1.69, O132 1.69, O113 1.69, Al71 3.17"}, "bader_charges_e": {"O113": -1.65, "Al134": 2.45}, "gap_eV": {"r²SCAN+rVV10": 5.36, "HSE06-D3(BJ)": 6.16}, "band_edges_from_the_vacuum_eV": {"r²SCAN+rVV10": {"highest_filled": -6.7, "lowest_empty": -1.34}, "HSE06-D3(BJ)": {"highest_filled": -7.43, "lowest_empty": -1.28}}, "dipole_e_Å": -0.02}, {"state": "the arriving gas", "is": "a molecule of PF₃", "lengths_Å": {"F142–P141": 1.57}, "bonded_neighbours_Å": {"P141": "F142 1.57, F143 1.57, F144 1.57", "F142": "P141 1.57"}, "bader_charges_e": {"P141": 2.4, "F142": -0.8}, "homo_lumo_gap_eV": {"r²SCAN+rVV10": 7.1, "HSE06-D3(BJ)": 8.04}}, {"state": "the path's start", "is": "a minimum", "energy_eV": -0.83, "lengths_Å": {"F142–P141": 1.72, "Al134–F142": 1.89, "O113–P141": 2.64}, "bonded_neighbours_Å": {"O113": "Al134 1.73, Al109 1.81, Al99 1.90", "Al134": "O121 1.70, O132 1.70, O113 1.73, F142 1.89", "P141": "F144 1.56, F143 1.58, F142 1.72", "F142": "P141 1.72, Al134 1.89"}, "bader_charges_e": {"O113": -1.62, "Al134": 2.48, "P141": 2.36, "F142": -0.83, "sum over the atoms from the gas": -0.05}, "gap_eV": {"r²SCAN+rVV10": 4.51, "HSE06-D3(BJ)": 5.62}, "dipole_e_Å": 0.02}, {"state": "the saddle", "is": "a saddle", "energy_eV": -0.53, "lengths_Å": {"F142–P141": 1.86, "Al134–F142": 1.83, "O113–P141": 2.22}, "bonded_neighbours_Å": {"O113": "Al134 1.77, Al109 1.87, Al99 1.98", "Al134": "O121 1.70, O132 1.71, O113 1.77, F142 1.83", "P141": "F143 1.59, F144 1.69, F142 1.86", "F142": "Al134 1.83, P141 1.86"}, "bader_charges_e": {"O113": -1.54, "Al134": 2.48, "P141": 2.21, "F142": -0.8, "sum over the atoms from the gas": -0.2}, "gap_eV": {"r²SCAN+rVV10": 4.01, "HSE06-D3(BJ)": 5.11}, "dipole_e_Å": -0.03, "other_bonds_since_the_reactants": "Al136–F144 formed"}, {"state": "the path's end", "is": "a minimum", "energy_eV": -2.07, "lengths_Å": {"F142–P141": 2.33, "Al134–F142": 1.69, "O113–P141": 1.61}, "bonded_neighbours_Å": {"O113": "P141 1.61, Al134 1.92, Al109 2.13", "Al134": "F142 1.69, O121 1.70, O132 1.71, O113 1.92", "P141": "F143 1.57, F144 1.89, O113 1.61", "F142": "Al134 1.69"}, "bader_charges_e": {"O113": -1.59, "Al134": 2.49, "P141": 2.28, "F142": -0.83, "sum over the atoms from the gas": -0.16}, "gap_eV": {"r²SCAN+rVV10": 5.16, "HSE06-D3(BJ)": 6.18}, "dipole_e_Å": -0.29, "other_bonds_since_the_reactants": "Al136–F144 formed, and Al99–O113 parted"}]}, "structures": {"about": "Positions in Å of the reacting groups and the atoms that hold them, with the vacuum along +z. The minima and saddles are r²SCAN+rVV10's. The slab is periodic in its plane, so two bonded atoms may be printed a cell apart.", "the path's start": "Al99 2.68 0.52 11.46; Al109 3.58 3.11 11.75; O113 2.45 2.00 12.63; O121 0.62 4.24 12.61; O132 -0.38 1.54 12.60; Al134 0.88 2.61 12.99; Al136 5.41 1.04 12.64; P141 2.52 1.36 15.19; F142 1.18 2.38 14.85; F143 2.17 1.38 16.73; F144 3.57 2.51 15.23", "the saddle": "Al99 2.70 0.50 11.40; Al109 3.60 3.11 11.72; O113 2.50 1.97 12.71; O121 0.63 4.24 12.61; O132 -0.36 1.55 12.61; Al134 0.89 2.62 13.06; Al136 5.36 1.07 12.95; P141 2.70 1.06 14.74; F142 1.39 2.38 14.80; F143 2.79 1.35 16.30; F144 4.31 1.55 14.65", "the path's end": "Al99 2.72 0.40 11.27; Al109 3.62 3.16 11.73; O113 2.49 2.17 13.24; O121 0.62 4.26 12.61; O132 -0.35 1.58 12.57; Al134 0.66 2.72 13.34; Al136 5.36 1.05 13.03; P141 2.84 1.71 14.74; F142 0.70 2.60 15.03; F143 3.28 3.08 15.37; F144 4.67 1.26 14.68"}, "run_times": ["search for the step's paths with the learned potential PET-MAD and D3(BJ) (144 atoms): 4,538 s on 16 vCPUs (AMD EPYC).", "starts for a second search with the learned potential PET-MAD and D3(BJ) (144 atoms): 478 s on 8 vCPUs (AMD EPYC).", "searches for saddles and their ends with a learned potential, and not DFT (144 atoms): 15 s on one shared H100.", "single points on a second search's paths with the learned potential PET-MAD and D3(BJ) (144 atoms): 117 s on 4 vCPUs (AMD EPYC).", "r²SCAN+rVV10 relaxation in VASP, with the learned potential PET-MAD choosing the steps (140 atoms): 539 s on 16 vCPUs (AMD EPYC).", "r²SCAN+rVV10 single point in VASP, after a rough start in RPBE, 12 runs (140 to 144 atoms): 240 to 420 s each on 32 vCPUs (AMD EPYC, Intel Xeon).", "r²SCAN+rVV10 relaxation of a molecule in VASP, with the learned potential PET-MAD choosing the steps (4 atoms): 199 s on 8 vCPUs (Intel Xeon).", "r²SCAN+rVV10 single point of a molecule in VASP, after a rough start in RPBE (4 atoms): 167 s on 8 vCPUs (AMD EPYC).", "r²SCAN+rVV10 search for saddles and their ends in VASP, with the learned potential PET-MAD choosing the steps (144 atoms): 4,747 s on 32 vCPUs (AMD EPYC).", "r²SCAN+rVV10 relaxation in VASP, with the learned potential PET-MAD choosing the steps, 8 runs (144 atoms): 365 to 979 s each on 32 vCPUs (AMD EPYC, Intel Xeon).", "rev-vdW-DF2 single point in VASP, after a rough start in RPBE, 5 runs (140 to 144 atoms): 200 to 312 s each on 16 vCPUs (AMD EPYC, Intel Xeon).", "RPBE single point in VASP, after a rough start in RPBE, 5 runs (140 to 144 atoms): 171 to 374 s each on 16 vCPUs (AMD EPYC, Intel Xeon).", "HSE06-D3(BJ) single point in VASP, after a rough start in RPBE, 5 runs (140 to 144 atoms): 430 to 876 s each on 32 vCPUs (AMD EPYC, Intel Xeon).", "rev-vdW-DF2 single point of a molecule in VASP, after a rough start in RPBE (4 atoms): 34 s on 8 vCPUs (AMD EPYC).", "RPBE single point of a molecule in VASP, after a rough start in RPBE (4 atoms): 20 s on 8 vCPUs (AMD EPYC).", "HSE06-D3(BJ) single point of a molecule in VASP, after a rough start in RPBE (4 atoms): 28 s on 8 vCPUs (AMD EPYC).", "r²SCAN+rVV10 force constants by finite differences in VASP, 4 runs (140 to 144 atoms): 2,933 to 7,237 s each on 32 vCPUs (AMD EPYC, Intel Xeon).", "r²SCAN+rVV10 force constants by finite differences in VASP (4 atoms): 601 s on 8 vCPUs (AMD EPYC)."]}